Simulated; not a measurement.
{"fragment": "CH3CH2CHC", "formula": "C4H6", "face": "CoSi₂(110)", "about": "Part of a network of reactions for the thermal atomic layer deposition of CoSi2 on itself. The slab was cut from the crystal at rev-vdW-DF2's lattice (a = 5.349 Å), and is 7.6 Å thick, with its lowest 60% of atoms held and Co and Si outermost. In rev-vdW-DF2 its surface energy is 16% above that of the lowest face that was tried, (111), at chemical potentials midway between those of the film's equilibria with its two neighbouring solids. In rev-vdW-DF2's tests of this slab with Cl, CO and an adatom, a finer k-mesh than the energies' moved an energy of adsorption by up to 0.03 eV (1.8%), a wider cell (where the site was the same) by 0.02 eV (1.3%), and more held layers by 0.03 eV (1.8%), where the percentages are of those energies' mean size.", "method": "Plane-wave PAW DFT. rev-vdW-DF2 made the structures and vibrations, from starts that learned potentials proposed, and r²SCAN+rVV10, optB88-vdW and RPBE are single points on those structures. optB88-vdW is close kin to rev-vdW-DF2, so their agreement shows little, and RPBE has no dispersion, so it binds large fragments too weakly. A star marks what is adsorbed. Each fragment is alone in its cell on a clean face, where a film that grows is crowded and rough. Energies are electronic, with no zero-point energy unless they say so. The slab is Co30Si60, with its lowest 54 atoms held, in a cell of 1.21 nm² by 25 Å, with a dipole correction. Its k-mesh is 2×2 shifted for structures and 3×3 shifted for energies, which are extrapolated from a Gaussian smearing of 0.2 eV. Each energy had a search for lower electronic states. rev-vdW-DF2's also tested for a magnet, and the other methods have spin only where it found one. Free molecules and solids were relaxed in rev-vdW-DF2 too, in cells and meshes of their own, and each method has one cutoff for them and the slab. Atoms count as bonded within 1.22 times the sum of their covalent radii plus 0.1 Å, and hollows of different stacking aren't told apart. Wavenumbers are with the slab held still, so by the reduced mass the stretch of a bond to one of its atoms is too low, by up to about half where that atom is much the lighter.", "search": "The learned potential PET-MAD relaxed 112 starts, which were made by docking it at random sites. It then tried 64 changes to the lowest. Another learned potential relaxed 144 more starts. DFT relaxed 5 of the proposed structures.", "known_errors": ["Against 9 binding energies of H, O and small molecules on Ru, Rh and Ir, derived from measurements, the mean absolute error was 0.33 eV (29% of the mean size) in rev-vdW-DF2, 0.49 (43%) in r²SCAN+rVV10, 0.33 (29%) in optB88-vdW and 0.29 (25%) in RPBE. In rev-vdW-DF2, all of them were too strong. RPBE's error is mostly that of NH₃ and two alkanes, which it binds too weakly or not at all. In rev-vdW-DF2, 7 differences between them of over 0.2 eV (0.61 on average) were 25% off, and 100% had the right sign. So rev-vdW-DF2 missed our pass mark (0.2 eV and 25%, with differences under 50% off and 85% right in sign). Trends between faces are barely tested. No measured case had a halogen, a precursor or a large ligand, or was on Mo or a compound.", "A random 75 early fragments were searched again, about three times as hard and from another seed. In rev-vdW-DF2 that found a state over 0.1 eV lower (3% of a mean formation energy) in 6 of them, by at most 0.8 eV. The larger ones among them had had about 50 to 65 starts on PET-MAD, where later ones have 112."], "formation_energy_eV": {"reaction": "4 CH4(g) → CH3CH2CHC* + 5 H2(g)", "rev-vdW-DF2": 3.39, "r²SCAN+rVV10": 3.85, "optB88-vdW": 3.21, "RPBE": 4.29, "range": "1.08 eV, 29% of their mean size (0.64 eV without RPBE)", "signs": "agree"}, "in_rev-vdW-DF2": {"bonded": "C to 2 Si", "bonds_to_the_slab_Å": {"C1–Si(s)": [1.89, 1.89]}, "own_bonds_Å": {"C1–C2": 1.35, "C2–C4": 1.5, "C4–C7": 1.54}, "bader_charge_e": -1.24, "bader_charges_e": {"C1": -1.34, "C2": -0.01, "C4": 0.06, "C7": 0.03}, "work_function_eV": {"clean": 5.09, "with_it": 4.62}, "largest_move_of_a_slab_atom_Å": 0.29, "wavenumbers_cm-1": "33 40 88 123 220 260 317 395 450 658 786 839 881 997 1043 1108 1231 1260 1293 1356 1425 1441 1452 1564 2920 2938 2957 2983 3005 3014", "poses_and_their_eV_above_it_on_the_structures_mesh": [["C to 2 Si", 0.0], ["C to 2 Si", 0.02], ["C to 2 Co and 2 Si; C to 1 Co", 0.18]], "structure_Å": "C1 0.00 0.00 1.26; C2 0.03 -0.08 2.60; H3 -0.88 -0.39 3.14; C4 1.24 0.16 3.45; H5 0.97 0.81 4.30; H6 2.01 0.70 2.86; C7 1.82 -1.16 3.98; H8 1.07 -1.71 4.56; H9 2.68 -0.96 4.63; H10 2.15 -1.80 3.15; Si(s) -1.35 -0.37 -0.01; Si(s) 1.34 0.42 -0.01"}, "run_times": ["a search for a fragment's poses with the learned potential PET-MAD (100 atoms): 834 s on 16 vCPUs (AMD EPYC).", "relaxations with a learned potential, and not DFT (100 atoms): 38 s on one shared H100.", "rev-vdW-DF2 relaxation of a slab, 6 runs (90 to 100 atoms): 25 to 391 s each on 16 vCPUs (AMD EPYC, Intel Xeon).", "rev-vdW-DF2 single point on a slab, with a search for lower electronic states, 3 runs (90 to 100 atoms): 59 to 470 s each on 16 vCPUs (AMD EPYC, Intel Xeon).", "r²SCAN+rVV10 single point on a slab, with a search for lower electronic states, 2 runs (90 to 100 atoms): 132 to 172 s each on 16 vCPUs (AMD EPYC).", "optB88-vdW single point on a slab, with a search for lower electronic states, 2 runs (90 to 100 atoms): 51 to 154 s each on 16 vCPUs (AMD EPYC, Intel Xeon).", "RPBE single point on a slab, with a search for lower electronic states, 2 runs (90 to 100 atoms): 36 to 38 s each on 16 vCPUs (AMD EPYC, Intel Xeon).", "rev-vdW-DF2 force constants of an adsorbate by finite differences in the DFT code, 2 runs (100 atoms): 679 to 1,176 s each on 16 vCPUs (AMD EPYC)."]}